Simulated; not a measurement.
{"formula": "BaZn2(AsO4)2", "space_group": "R-3", "property": "band gap", "method": {"name": "HSE06, without phonons or spin–orbit coupling, but for the values that name the coupling", "program": "dft", "known_error": "In our tests on crystals other than halides to which it gave 4 to 6 eV, HSE06 missed 14 measured band gaps by 0.4 eV on average, nearly always too narrow, and 28 edges of absorption by as much, either way."}, "values": {"band_gap_eV": 4.79, "gap_type": "direct", "valence_top_at": "Γ", "conduction_bottom_at": "Γ", "least_direct_gap_eV": 4.79, "band_gap_with_spin_orbit_eV": 4.79}, "structure": {"cell": {"a": 5.017, "c": 23.464}, "sites": [["Ba", "3a", 0, 0, 0], ["Zn", "6c", 0, 0, 0.1715], ["As", "6c", 0, 0, 0.4252], ["O", "6c", 0, 0, 0.3544], ["O", "18f", -0.0034, 0.3466, 0.7815]], "relaxed_in": "r²SCAN", "starting_structure": "a calculated one from the Open Quantum Materials Database"}, "ground_state": {"method": "r²SCAN", "program": "dft", "energy_above_hull_meV_per_atom": 13, "band_gap_eV": 3.5, "magnetic_order": "none"}, "notes_on_the_results": {"notes": ["Spin–orbit coupling doesn't change the gap in r²SCAN on this structure, and so is taken not to change HSE06's.", "The remaining notes are on the crystal's structure and ground state.", "The crystal lies 13 meV per atom above another structure of this formula, a measured one (COD 9004481) in space group P2_1/c."]}, "run_times": {"this_property": ["HSE06 single point with band energies (13 atoms, 32 k-points, bands at 1 k-point): 11 s on 16 vCPUs (AMD EPYC).", "r²SCAN+SOC single point with band energies (13 atoms, 64 k-points, with a search for the band edges over many further k-points): 10 s on 16 vCPUs (AMD EPYC).", "Together these used 5.6 vCPU-minutes.", "Of these, the runs added for a study of the band edges with spin–orbit coupling (methods run: r²SCAN+SOC) used 2.7 vCPU-minutes.", "A calculation may also rest on runs that weren't added for it."]}}